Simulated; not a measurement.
{"formula": "Ti3PoCl7", "space_group": "P3m1", "property": "orbital make-up of the electronic states", "method": {"name": "r²SCAN+U+rVV10 (U = 1.4 eV on Ti), with Löwdin's projections of the states", "program": "our DFT code", "known_error": "In our tests on eleven compounds of Cr to Ni, VASP's U, which acts on other orbitals than our DFT code's, gave the d states 1 to 9 points more of the valence edge, in one made the lowest empty state another band's, and moved the d states' centre up by up to 0.4 eV and the anion's p down by up to 0.6 in the five where those were compared, while another choice of orbitals often changes a share by 10 to 60% of itself."}, "notes": ["Our DFT code projects the states on free atoms' orbitals, made orthogonal by Löwdin's method, and our own script averages over energy, so counts and shares are approximate.", "A shell's centre is the mean energy of the middle 80% of its filled states, over all its element's atoms, and its marks are the means around their 10% and 90% points. Its count includes its share of the bonds, so a formally empty shell has one too.", "Energies are from the valence-band top, and states are counted down to −17 eV. A shell may have gaps between its marks, so its centre is a mean and needn't be a level. Weight in a distant band can pull a mark far out, and the centre too.", "The U lowers the filled states of the shell that it acts on and raises the empty ones, so these figures depend on its size.", "The shares of the highest filled and the lowest empty state are means over any states that are degenerate with them. Those within 0.3 eV can differ, since a flatter band nearby can outweigh that state.", "The rest of the states lies in shells that aren't named, such as most elements' outer s, or in no orbital, as between the atoms. Most metals' empty p shells aren't projected on, so their neighbours' counts and shares take in part of that weight.", "These states are calculated without spin–orbit coupling, which would split Po 6p.", "The remaining notes are on the crystal's structure and ground state.", "Nearly all the compounds of Po from which the hull is built are copies of like elements' compounds, so a missing competing phase is likelier than usual.", "Without spin–orbit coupling, the gap in r²SCAN+U+rVV10 of a compound of Pb, Bi or Po can be far wider than the real one, as it is in PbTe and Bi₂Te₃.", "With spin–orbit coupling a gap in r²SCAN+U+rVV10 is usually too narrow, so it needn't be nearer the real one than the gap without.", "r²SCAN+U+rVV10 can choose the wrong magnetic order, or give one to a crystal that really has none.", "A U can give moments to a compound with one d electron that really has none, as it does the metal SrVO₃, and VO₂, whose ions really pair."], "caution": "The crystal's structure or ground state is in some doubt; see the notes after the results.", "structure": {"cell": {"a": 7.252, "c": 6.365}, "sites": [["Ti", "3d", 0.1631, 0.8369, 0], ["Po", "1a", 0, 0, 0.3049], ["Cl", "1b", "1/3", "2/3", 0.766], ["Cl", "3d", 0.4921, 0.5079, 0.2017], ["Cl", "3d", 0.8387, 0.1613, 0.7885]], "relaxed_in": "r²SCAN+U+rVV10 (U = 1.4 eV on Ti)", "starting_structure": "a guess, made by putting other elements into another crystal's structure, with its cell estimated from like compounds, by learned potentials and a fit to DFT's volumes"}, "values": {"filled_shells": {"Ti 3d": {"electrons_per_atom": 2.5, "centre_eV": -2.41, "lower_mark_eV": null, "upper_mark_eV": -0.2}, "Po 6p": {"electrons_per_atom": 4.3, "centre_eV": -1.21, "lower_mark_eV": -3.8, "upper_mark_eV": -0.5}, "Cl 3p": {"electrons_per_atom": 5.4, "centre_eV": -3.91, "lower_mark_eV": -5.1, "upper_mark_eV": -2.5}}, "shares_within_0.3_eV_of_the_valence_band_top_percent": {"Ti 3d": 71, "Po 6p": 16, "Cl 3p": 10, "the rest": 2}, "shares_within_0.3_eV_of_the_conduction_band_bottom_percent": {"Ti 3d": 87, "Cl 3p": 8, "Po 6p": 2, "the rest": 3}, "shares_of_the_highest_filled_state_percent": {"Ti 3d": 63, "Po 6p": 19, "Cl 3p": 16, "the rest": 2}, "shares_of_the_lowest_empty_state_percent": {"Ti 3d": 88, "Cl 3p": 6, "Po 6p": 2, "the rest": 3}, "other_spins_edge_below_the_valence_band_top_eV": 0.6, "other_spins_edge_above_the_conduction_band_bottom_eV": 0.54, "top_and_bottom_have_opposite_spins": false}, "ground_state": {"method": "r²SCAN+U+rVV10", "program": "our DFT code", "energy_above_hull_meV_per_atom": 65, "magnetic_order": "ferromagnetic", "kind_of_order_is_decided_in_this_method": false}, "notes_on_the_results": {"notes": ["Part of Ti 3d lies far down, among the s bands, which pull its lower mark down to −7.0 eV, so that isn't given as a value.", "The remaining notes are on the crystal's structure and ground state.", "The magnetic order is undecided, since the lowest states are too close to rank with confidence.", "The gap depends on the order: in r²SCAN+U+rVV10 and on the same k-points, another state, with opposed spins and no net moment, has a gap that is 0.07 eV wider.", "The electrons with a U may settle in several states, and this is the lowest that a search found in this cell."]}, "run_times": {"this_property": ["Our DFT code, r²SCAN+U+rVV10 single point with density of states (11 atoms, 4×4×4 k-mesh, 9×9×9 k-mesh for the density of states, spin-polarised): 94 s on 16 vCPUs (Intel Xeon)."]}}